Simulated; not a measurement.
{"formula": "AgAuS4", "space_group": "P2/c", "property": "phonon spectrum", "method": {"name": "harmonic phonons by finite displacements in r²SCAN", "program": "The DFT code for the forces and phonopy 4.13 for the interpolation, with our own scripts for the force constants and sums", "known_error": "In our tests of r²SCAN on insulators without moments, the highest optical frequency at Γ, without any longitudinal shift, was typically 1.3% from the measured one (91 crystals) and the entropy at 298 K 1.2% (62), with nine in ten within about 6 and 4%, but one soft polar mode was 30% too low."}, "notes": ["The force constants are from frozen waves at 8 distinct wavevectors, on a superlattice that is at least 8 Å across.", "The LO–TO splitting is from Born charges and ε∞ found by perturbation theory with r²SCAN.", "The optical frequencies at Γ are without the shift of the longitudinal modes.", "On a superlattice under 10 Å across the displacements may be off by 5% or more, since it has few of the long waves on which they rest.", "The sums over the modes are given whether or not the crystal survives to each temperature, and leave out anharmonicity and thermal expansion.", "An instability between the calculated wavevectors could be missed, as could a weak one to a uniform strain.", "The Debye temperature is that of a Debye spectrum with the same mean frequency, and can lie far from the usual one, which rests on the sound waves.", "The dispersion's lines are in the reciprocal axes of the conventional cell, and run from Γ up to the wave that doubles the primitive cell. A point with * is interpolated, which is least sure for the lowest branches, and can make a real mode imaginary. At ζ = 0 the longitudinal modes have their shift for that direction. On a superlattice under 10 Å across, a low mode with * can be off by half or more, as one was in our test of HfVGe.", "Wavevectors q are in the reciprocal axes of the conventional cell.", "The values leave out spin–orbit coupling.", "The remaining notes are on the crystal's structure and ground state.", "r²SCAN puts Cu's and Ag's filled d levels too high, so such a compound's gap is typically 0.6 to 1.1 eV too narrow, and can close."], "structure": {"cell": {"a": 8.051, "b": 4.242, "c": 8.661, "beta": 121.95}, "sites": [["Ag", "2e", 0, 0.0151, 0.25], ["Au", "2b", 0.5, 0.5, 0], ["S", "4g", 0.2184, 0.4264, 0.2014], ["S", "4g", 0.2973, 0.1612, 0.0512]], "relaxed_in": "r²SCAN", "starting_structure": "a calculated one from the Open Quantum Materials Database"}, "values": {"has_imaginary_modes": false, "highest_frequency_cm-1": 480, "optical_frequencies_at_gamma_cm-1": [48, 57, 59, 59, 69, 70, 80, 101, 106, 109, 127, 130, 152, 172, 181, 207, 208, 222, 226, 230, 255, 270, 289, 291, 297, 298, 321, 328, 335, 450, 469, 474, 478], "highest_longitudinal_frequency_at_gamma_cm-1": 480, "frequencies_at_zone_boundary_cm-1": {"q = (1/2, 0, 0)": [34, 37, 43, 50, 55, 60, 69, 74, 76, 81, 89, 92, 111, 118, 145, 156, 166, 183, 208, 211, 224, 224, 231, 252, 260, 280, 300, 304, 307, 319, 325, 331, 450, 467, 474, 479], "q = (0, 1/2, 0)": [35, 47, 48, 52, 52, 56, 64, 71, 76, 78, 97, 110, 112, 123, 140, 159, 178, 185, 205, 211, 221, 222, 241, 252, 264, 288, 299, 299, 300, 323, 327, 329, 454, 467, 471, 478], "q = (0, 0, 1/2)": [38, 38, 45, 45, 56, 56, 68, 68, 80, 80, 91, 91, 117, 117, 143, 143, 187, 187, 196, 196, 229, 229, 238, 238, 269, 269, 297, 297, 320, 320, 327, 327, 464, 464, 471, 471], "q = (1/2, 1/2, 0)": [38, 47, 52, 52, 53, 59, 64, 80, 81, 82, 93, 95, 113, 114, 140, 167, 180, 182, 209, 212, 221, 221, 241, 250, 263, 281, 293, 299, 301, 317, 325, 334, 456, 462, 473, 474], "q = (1/2, 0, 1/2)": [38, 38, 46, 46, 56, 56, 61, 61, 78, 78, 94, 94, 116, 116, 142, 142, 186, 186, 197, 197, 231, 231, 240, 240, 273, 273, 292, 292, 323, 323, 326, 326, 467, 467, 469, 469], "q = (1/2, 1/2, 1/2)": [44, 44, 47, 47, 55, 55, 63, 63, 80, 80, 94, 94, 122, 122, 143, 143, 195, 195, 202, 202, 231, 231, 237, 237, 274, 274, 291, 291, 320, 320, 328, 328, 465, 465, 469, 469], "q = (0, 1/2, 1/2)": [46, 46, 49, 49, 53, 53, 71, 71, 78, 78, 91, 91, 127, 127, 145, 145, 197, 197, 198, 198, 230, 230, 236, 236, 270, 270, 293, 293, 320, 320, 325, 325, 462, 462, 471, 471]}, "dispersion_cm-1": {"(ζ, 0, 0)": {"ζ = 0": [0, 0, 0, 48, 57, 59, 61, 70, 70, 80, 101, 108, 109, 127, 131, 152, 172, 181, 207, 208, 222, 226, 232, 255, 270, 289, 291, 297, 302, 321, 329, 335, 450, 469, 474, 480], "ζ = 1/4*": [21, 24, 43, 50, 52, 60, 61, 70, 71, 83, 96, 102, 110, 121, 140, 154, 169, 182, 208, 210, 223, 225, 231, 253, 265, 284, 296, 299, 305, 322, 325, 334, 450, 468, 474, 480], "ζ = 1/2": [34, 37, 43, 50, 55, 60, 69, 74, 76, 81, 89, 92, 111, 118, 145, 156, 166, 183, 208, 211, 224, 224, 231, 252, 260, 280, 300, 304, 307, 319, 325, 331, 450, 467, 474, 479]}, "(0, ζ, 0)": {"ζ = 0": [0, 0, 0, 48, 57, 59, 62, 69, 70, 80, 101, 106, 111, 127, 130, 153, 172, 181, 207, 212, 222, 226, 230, 255, 270, 289, 292, 297, 298, 321, 328, 335, 450, 472, 474, 478], "ζ = 1/4*": [25, 33, 43, 51, 54, 59, 62, 65, 78, 80, 99, 107, 111, 125, 134, 156, 179, 180, 203, 211, 222, 226, 236, 254, 267, 288, 295, 299, 300, 322, 328, 332, 452, 469, 475, 477], "ζ = 1/2": [35, 47, 48, 52, 52, 56, 64, 71, 76, 78, 97, 110, 112, 123, 140, 159, 178, 185, 205, 211, 221, 222, 241, 252, 264, 288, 299, 299, 300, 323, 327, 329, 454, 467, 471, 478]}, "(0, 0, ζ)": {"ζ = 0": [0, 0, 0, 48, 57, 59, 60, 69, 70, 80, 101, 107, 109, 127, 131, 152, 172, 181, 207, 207, 222, 226, 231, 255, 270, 289, 291, 297, 301, 321, 330, 335, 450, 469, 474, 480], "ζ = 1/4*": [20, 25, 42, 51, 52, 59, 63, 64, 76, 79, 94, 99, 114, 125, 135, 149, 178, 184, 202, 203, 227, 228, 232, 247, 269, 278, 294, 296, 313, 321, 328, 333, 454, 470, 473, 475], "ζ = 1/2": [38, 38, 45, 45, 56, 56, 68, 68, 80, 80, 91, 91, 117, 117, 143, 143, 187, 187, 196, 196, 229, 229, 238, 238, 269, 269, 297, 297, 320, 320, 327, 327, 464, 464, 471, 471]}}, "density_of_states": {"bin_width_cm-1": 25, "percent_of_modes": [1, 9, 14, 9, 5, 5, 2, 6, 6, 8, 4, 8, 7, 4, 0, 0, 0, 0, 10, 1]}, "mean_frequency_cm-1": 203, "mean_frequency_by_element_cm-1": {"Ag": 69, "Au": 108, "S": 260}, "debye_temperature_of_the_mean_frequency_K": 389, "widest_gap_cm-1": 115, "branch_groups": [{"branches": 20, "range_cm-1": [0, 212], "kinetic_energy_percent": {"S": 45, "Ag": 29, "Au": 26}}, {"branches": 12, "range_cm-1": [221, 335], "kinetic_energy_percent": {"S": 92}}, {"branches": 4, "range_cm-1": [450, 480], "kinetic_energy_percent": {"S": 100}}], "zero_point_energy_meV_per_atom": 37.7, "vibrational_free_energy_meV_per_atom": {"50 K": 37, "100 K": 32, "200 K": 12, "298 K": -18, "600 K": -150, "1000 K": -385}, "vibrational_entropy_J_per_K_mol_atoms": {"50 K": 5.3, "100 K": 12.8, "200 K": 24.8, "298 K": 33.3, "600 K": 49.8, "1000 K": 62.3}, "isochoric_heat_capacity_J_per_K_mol_atoms": {"50 K": 7.8, "100 K": 14.0, "200 K": 20.2, "298 K": 22.5, "600 K": 24.3, "1000 K": 24.7}, "isochoric_specific_heat_at_298_K_J_per_g_K": 0.312, "mean_on_site_force_constant_N_per_m": {"Ag": 41, "Au": 212, "S": 154}, "rms_displacement_along_one_axis_at_298_K_Å": {"Ag": 0.153, "Au": 0.1, "S": 0.112}, "rms_displacement_along_one_axis_at_0_K_Å": {"Ag": 0.052, "Au": 0.035, "S": 0.053}, "rms_displacement_by_axis_at_298_K_Å": {"Ag": {"a": 0.144, "b": 0.174, "c": 0.159}, "Au": {"a": 0.092, "b": 0.114, "c": 0.088}, "S": {"a": 0.105, "b": 0.126, "c": 0.102}}}, "ground_state": {"method": "r²SCAN", "program": "dft", "energy_above_hull_meV_per_atom": 14, "magnetic_order": "none"}, "notes_on_the_results": {"notes": ["The zone's boundary is listed only where a wave doubles the cell. The softest mode there has 43% of its kinetic energy on Au, 38% on Ag and 19% on S. Ag moves furthest."]}, "run_times": {"this_property": ["r²SCAN single point, 92 runs: from 14 s (12 atoms, 256 k-points) to 54 s (24 atoms, 128 k-points) on 16 vCPUs (AMD EPYC), summing to 56 min.", "r²SCAN DFPT permittivity and Born charges with their ground state (12 atoms, 96 k-points, further k-points of its own for the field's response): 92 s on 16 vCPUs (AMD EPYC).", "phonopy, phonon spectrum and thermal properties from given force constants (12 atoms): 4 s on 4 vCPUs (AMD EPYC).", "phonopy, phonon density of states from given force constants (12 atoms): 2 s on 4 vCPUs (AMD EPYC).", "phonopy, phonon dispersion from given force constants (12 atoms): 2 s on 4 vCPUs (AMD EPYC).", "Together these used 15 vCPU-hours."]}}